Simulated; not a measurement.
{"formula": "FeNiGa", "space_group": "P3m1", "property": "magnetic ground state among collinear orders", "method": {"name": "r²SCAN", "program": "dft", "known_error": "On metals of V to Ni other than oxides and halides in our tests, it told rightly whether a magnet has a net moment or is an antiferromagnet in 82 of 96, made strong magnets' net moments 14% too large on average, and gave moments to 13 of 22 that have no magnetic order. Its competing phases and elements may have used any of our builds. Put on one zero, their energies agreed within 0.13 meV per atom in nine of ten, but about one magnetic run in fifty ended in another state."}, "notes": ["The moments are spins alone, and a site's is that within a sphere whose radius is about 0.4 of its atom's shortest bond.", "A label such as Fe1 counts that element's sites, in the structure's order.", "Moments that are too large can reverse the polarisation's sign, as they do in iron.", "r²SCAN puts the magnetic metals Cr, Fe and Co too low in energy beside many of their compounds, so one that has been made can seem unstable, most of all where that element is among its competing phases.", "In our tests r²SCAN made most magnetic metals' net moments too large, a few by over half. A weak moment can be several times too large, and even a large one may not be real."], "caution": "Some of these results are doubtful; see the notes after them.", "values": {"magnetic_order": "ferromagnetic", "kind_of_order_is_decided_in_this_method": false, "net_moment_μB_per_formula_unit": 2.96, "magnetisation_T": 0.97, "site_moments_μB": {"Fe1": 2.95, "Fe2": 2.3, "Ni1": 0.45, "Ni2": 0.52, "Ga1": -0.04, "Ga2": -0.03}, "spin_polarisation_at_fermi_level_percent": -31, "list_of_orders": [{"order": "parallel spins", "energy_meV_per_magnetic_atom": 0}, {"order": "spins opposed in none of the Fe1–Fe2 pairs at 2.48 Å and all at 4.81 Å", "energy_meV_per_magnetic_atom": 0.7}, {"order": "spins opposed in 1/6 of the Fe1–Fe2 pairs at 2.48 Å and 5/6 at 4.81 Å", "energy_meV_per_magnetic_atom": 42}, {"order": "spins opposed in 1/4 of the Fe1–Fe2 pairs at 2.48 Å and 1/4 at 4.81 Å", "energy_meV_per_magnetic_atom": 47}, {"order": "spins opposed in all of the Fe1–Fe2 pairs at 2.48 Å and all at 4.81 Å", "energy_meV_per_magnetic_atom": 213}]}, "structure": {"cell": {"a": 4.049, "c": 5.023}, "sites": [["Fe", "1a", 0, 0, 0], ["Fe", "1b", "1/3", "2/3", 0.1626], ["Ni", "1a", 0, 0, 0.4982], ["Ni", "1c", "2/3", "1/3", 0.8181], ["Ga", "1b", "1/3", "2/3", 0.6741], ["Ga", "1c", "2/3", "1/3", 0.3125]], "relaxed_in": "r²SCAN", "starting_structure": "a calculated one from the Alexandria database"}, "ground_state": {"method": "r²SCAN", "program": "dft", "energy_above_hull_meV_per_atom": 43}, "notes_on_the_results": {"notes": ["By their coarse meshes of k-points, the list's energies can be several meV off.", "The polarisation is averaged over about 0.1 eV, and is negative since it favours the minority spin.", "The magnetic order is undecided, since the lowest states are too close to rank with confidence. One of them has opposed spins and no net moment, and the values are for another.", "This is the lowest state found from 17 collinear starts. The list's distances and energies, per magnetic atom, are from rougher runs with fewer k-points, on the structure relaxed from parallel spins. With the two compared states relaxed and with the full k-points, the best other state lies 1.3 meV per magnetic atom higher. The list leaves out further states, from +73 up. The atoms that count as magnetic here are all of the Fe and half of the Ni."]}}